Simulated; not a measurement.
{"pair": "Ca–Rb", "atomic_numbers": [20, 37], "series": ["Short-range repulsion between Ca and another atom", "Short-range repulsion between Rb and another atom"], "about": "The energy of two neutral atoms as they're pushed together, over that of the separate atoms in the same method. It sets how an ion scatters and slows in plasma etching, sputtering and implantation. Each value is that of the lowest electronic state found with the nuclei at rest. A real collision can be too fast to stay in that state, and can eject electrons, and in a solid the neighbours change the last few eV.", "method": "All-electron calculations in PySCF, spin-unrestricted, with scalar relativity (spin-free X2C), Gaussian nuclei, density fitting and no spin–orbit coupling. The basis is Dyall's uncontracted all-electron triple-zeta one, to which we added even-tempered diffuse functions, and d and f functions in its gaps. It has no counterpoise correction. Of the functionals, r²SCAN is the main one, and only ωB97M-V has a term for dispersion.", "search": "At each distance r²SCAN searched the spins and the numbers of filled σ, π, δ and φ orbitals, in the like double-zeta basis, with real orbitals and the symmetry C2v. It moved one electron at a time, tried the neighbouring distances' configurations and orbitals, and tried opposite spins on the two atoms. The other methods ranked up to twelve of its configurations within 2 eV of its lowest, in that basis. Its own lowest few and each of theirs were then run in the triple-zeta basis, where each method gives its lowest. They all start from r²SCAN's orbitals, so they can miss a state that it puts higher or lacks, as where Hartree–Fock would part the two spins further, or slide into another of the same symmetry. No solution's stability was tested, so one may be a saddle point, and too high. For each free atom, up to eight within 2 eV were run in every method. A d-block atom was also run from every high-spin filling of its s and d orbitals, and of their hybrids. Under about 100 eV, Hartree–Fock then made a like search of its own for the pair, and gives the lower of its two results. MP2 and CCSD(T) weren't run on that search's states.", "correlated_methods": "CCSD(T) is unrestricted MP2 in the triple-zeta basis, plus the difference between CCSD(T) and MP2 in the double-zeta one, without its highest empty orbitals. For the pair it's the lowest over the configurations that are lowest in r²SCAN, ωB97M-V or MP2. A run with an amplitude over 0.6 has broken down, and isn't counted, for the pair or for an atom. CCSD(T) also needs the same Hartree–Fock determinant in both bases. So under 100 eV it isn't given where a jump in the difference between their MP2 correlation energies suggests otherwise, as at about 0.2% of points. MP2 and CCSD(T) correlate the outer 29 of the 57 electrons, and are given only at distances where a gap still lies between those and the rest. In MP2 tests of four heavy pairs that freeze shallow shells, that raised the repulsion by up to 4% at 20 to 110 eV, and by up to 16% at a few eV.", "formulas": "ZBL, Kr–C and Molière aren't calculations of this pair. They're the general screened Coulomb formulas that simulators of sputtering and implantation use, with the last two on Firsov's screening length, as in SDTrimSP's manual (Mutzke et al., report IPP 2019-02).", "numerical_checks": "A sample of 89 pairs was searched again, about twice as widely. Atoms with open d shells are the hardest to search, and there is one such atom in 39 of those pairs, and two in 14. Of the sample's 1845 distances, the second search was over 0.05 eV lower at 5 (at worst by 0.08 eV, for Mg–La at 2.2 Å, or 4% of its energy of 2.11 eV), and the first at 4 (at worst by 0.12 eV, for Br–Zr at 2 Å, or 7.1% of its energy of -1.67 eV). At 24 test geometries of 12 pairs, a much finer grid, exact integrals on the same density, and dropping fewer nearly dependent functions each moved r²SCAN's repulsion by at most 0.004 eV, and at most 0.7%.", "lab_check": "This sort of pair hasn't been checked against measurements, which we have only for pairs of noble gases. Pairs of noble gases missed our check against 26 curves of 14 pairs, which were fitted to the scattering of fast beams between 1954 and 1974, and mostly come from one review (Leonas, Sov. Phys. Usp. 15, 266 (1973)). At the middles of those curves, from 0.4 to 78 eV, r²SCAN's closest approach is off by a mean 5.4% (the mark was 5%, the signed mean is +3.7% and the worst 13%), CCSD(T)'s by 5.4% and the ZBL formula's by 9.7%. In its changes between pairs, of a mean 0.61 Å, r²SCAN is off by 21% (the mark was a third), with the right sign in 219 of the 222 over 0.1 Å.", "free_atoms_in_r²SCAN": {"Ca": {"spin": 0, "highest_filled_level_eV": -3.83}, "Rb": {"spin": 1, "highest_filled_level_eV": -2.49}}, "energies_eV": [{"distance_Å": 0.25, "r²SCAN": 8040.9, "LDA": 8022.7, "PBE0": 8037.7, "ωB97M-V": 8042.7, "Hartree–Fock": 8052.2, "ZBL": 8033.1, "Kr–C": 8027.2, "Molière": 7981.4}, {"distance_Å": 0.3, "r²SCAN": 5267.4, "LDA": 5251.6, "PBE0": 5264.9, "ωB97M-V": 5269.2, "Hartree–Fock": 5277.8, "ZBL": 5233.9, "Kr–C": 5278.0, "Molière": 5417.1}, {"distance_Å": 0.35, "r²SCAN": 3663.6, "LDA": 3649.4, "PBE0": 3661.6, "ωB97M-V": 3665.6, "Hartree–Fock": 3674.8, "ZBL": 3557.6, "Kr–C": 3612.6, "Molière": 3848.6}, {"distance_Å": 0.4, "r²SCAN": 2595.9, "LDA": 2584.3, "PBE0": 2594.6, "ωB97M-V": 2597.9, "Hartree–Fock": 2606.5, "MP2": 2601.6, "CCSD(T)": 2602.6, "ZBL": 2499.5, "Kr–C": 2549.4, "Molière": 2824.5}, {"distance_Å": 0.45, "r²SCAN": 1833.7, "LDA": 1824.5, "PBE0": 1832.9, "ωB97M-V": 1835.6, "Hartree–Fock": 1841.6, "MP2": 1837.3, "CCSD(T)": 1838.3, "ZBL": 1803.6, "Kr–C": 1843.5, "Molière": 2122.3}, {"distance_Å": 0.5, "r²SCAN": 1334.5, "LDA": 1326.9, "PBE0": 1334.1, "ωB97M-V": 1336.5, "Hartree–Fock": 1341.8, "MP2": 1337.3, "CCSD(T)": 1338.3, "ZBL": 1330.2, "Kr–C": 1360.3, "Molière": 1622.9}, {"distance_Å": 0.6, "r²SCAN": 771.6, "LDA": 765.8, "PBE0": 771.8, "ωB97M-V": 773.7, "Hartree–Fock": 779.0, "MP2": 773.8, "CCSD(T)": 775.0, "ZBL": 761.8, "Kr–C": 777.8, "Molière": 984.6}, {"distance_Å": 0.7, "r²SCAN": 485.7, "LDA": 480.9, "PBE0": 486.1, "ωB97M-V": 487.9, "Hartree–Fock": 493.9, "MP2": 487.8, "CCSD(T)": 489.1, "ZBL": 459.6, "Kr–C": 468.1, "Molière": 617.9}, {"distance_Å": 0.8, "r²SCAN": 318.5, "LDA": 314.0, "PBE0": 318.9, "ωB97M-V": 320.4, "Hartree–Fock": 327.4, "MP2": 320.3, "CCSD(T)": 321.8, "ZBL": 288.2, "Kr–C": 292.8, "Molière": 396.7}, {"distance_Å": 0.9, "r²SCAN": 211.4, "LDA": 207.2, "PBE0": 211.7, "ωB97M-V": 213.1, "Hartree–Fock": 218.9, "MP2": 213.0, "CCSD(T)": 214.3, "ZBL": 186.2, "Kr–C": 188.7, "Molière": 259.0}, {"distance_Å": 1.0, "r²SCAN": 141.2, "LDA": 138.4, "PBE0": 141.8, "ωB97M-V": 143.1, "Hartree–Fock": 147.6, "MP2": 143.1, "CCSD(T)": 144.0, "ZBL": 123.3, "Kr–C": 124.4, "Molière": 171.2}, {"distance_Å": 1.1, "r²SCAN": 97.96, "LDA": 95.12, "PBE0": 98.44, "ωB97M-V": 99.61, "Hartree–Fock": 104.1, "MP2": 99.95, "CCSD(T)": 100.6, "ZBL": 83.32, "Kr–C": 83.47, "Molière": 114.4}, {"distance_Å": 1.2, "r²SCAN": 69.41, "LDA": 66.85, "PBE0": 69.77, "ωB97M-V": 70.68, "Hartree–Fock": 75.73, "MP2": 70.93, "CCSD(T)": 71.57, "ZBL": 57.34, "Kr–C": 56.78, "Molière": 77.04}, {"distance_Å": 1.3, "r²SCAN": 49.21, "LDA": 47.05, "PBE0": 49.55, "ωB97M-V": 50.35, "Hartree–Fock": 54.87, "MP2": 50.62, "CCSD(T)": 51.22, "ZBL": 40.1, "Kr–C": 39.04, "Molière": 52.26}, {"distance_Å": 1.4, "r²SCAN": 35.39, "LDA": 33.54, "PBE0": 35.73, "ωB97M-V": 36.42, "Hartree–Fock": 40.19, "MP2": 36.69, "CCSD(T)": 37.23, "ZBL": 28.47, "Kr–C": 27.08, "Molière": 35.66}, {"distance_Å": 1.5, "r²SCAN": 25.69, "LDA": 24.02, "PBE0": 25.94, "ωB97M-V": 26.52, "Hartree–Fock": 29.81, "MP2": 26.93, "CCSD(T)": 27.37, "ZBL": 20.49, "Kr–C": 18.91, "Molière": 24.46}, {"distance_Å": 1.6, "r²SCAN": 18.75, "LDA": 17.28, "PBE0": 18.98, "ωB97M-V": 19.49, "Hartree–Fock": 22.27, "MP2": 20.01, "CCSD(T)": 20.32, "ZBL": 14.93, "Kr–C": 13.29, "Molière": 16.85}, {"distance_Å": 1.8, "r²SCAN": 10.24, "LDA": 9.154, "PBE0": 10.49, "ωB97M-V": 10.91, "Hartree–Fock": 12.85, "MP2": 11.52, "CCSD(T)": 11.6, "ZBL": 8.207, "Kr–C": 6.649, "Molière": 8.086}, {"distance_Å": 2.0, "r²SCAN": 5.867, "LDA": 5.109, "PBE0": 6.105, "ωB97M-V": 6.384, "Hartree–Fock": 7.896, "MP2": 6.72, "CCSD(T)": 6.838, "ZBL": 4.69, "Kr–C": 3.375, "Molière": 3.93}, {"distance_Å": 2.2, "r²SCAN": 3.481, "LDA": 3.015, "PBE0": 3.746, "ωB97M-V": 3.966, "Hartree–Fock": 5.093, "MP2": 4.411, "CCSD(T)": 4.407, "ZBL": 2.766, "Kr–C": 1.732, "Molière": 1.929}, {"distance_Å": 2.4, "r²SCAN": 2.195, "LDA": 1.91, "PBE0": 2.46, "ωB97M-V": 2.674, "Hartree–Fock": 3.438, "MP2": 3.05, "CCSD(T)": 2.978, "ZBL": 1.674, "Kr–C": 0.897, "Molière": 0.955}, {"distance_Å": 2.6, "r²SCAN": 1.443, "LDA": 1.272, "PBE0": 1.692, "ωB97M-V": 1.927, "Hartree–Fock": 2.44, "MP2": 2.158, "CCSD(T)": 2.122, "ZBL": 1.033, "Kr–C": 0.467, "Molière": 0.476}, {"distance_Å": 2.8, "r²SCAN": 0.958, "LDA": 0.86, "PBE0": 1.183, "ωB97M-V": 1.443, "Hartree–Fock": 1.783, "MP2": 1.505, "CCSD(T)": 1.475, "ZBL": 0.648, "Kr–C": 0.245, "Molière": 0.239}, {"distance_Å": 3.0, "r²SCAN": 0.629, "LDA": 0.578, "PBE0": 0.833, "ωB97M-V": 0.956, "Hartree–Fock": 1.323, "MP2": 1.012, "CCSD(T)": 0.978, "ZBL": 0.411, "Kr–C": 0.129, "Molière": 0.12}, {"distance_Å": 3.25, "r²SCAN": 0.373, "LDA": 0.165, "PBE0": 0.432, "ωB97M-V": 0.49, "Hartree–Fock": 0.891, "MP2": 0.574, "CCSD(T)": 0.527, "ZBL": 0.236, "Kr–C": 0.058, "Molière": 0.051}, {"distance_Å": 3.5, "r²SCAN": 0.09, "LDA": -0.089, "PBE0": 0.118, "ωB97M-V": 0.192, "Hartree–Fock": 0.524, "MP2": 0.299, "CCSD(T)": 0.232, "ZBL": 0.137, "Kr–C": 0.027, "Molière": 0.022}, {"distance_Å": 3.75, "r²SCAN": -0.108, "LDA": -0.229, "PBE0": -0.069, "ωB97M-V": 0.021, "Hartree–Fock": 0.282, "MP2": 0.142, "CCSD(T)": 0.057, "ZBL": 0.08, "Kr–C": 0.012, "Molière": 0.01}], "closest_approach": {"about": "The turning point of a head-on collision with that energy in the centre-of-mass frame, by interpolating each method's energies.", "values": [{"energy_eV": 1, "distance_Å": {"r²SCAN": 2.779, "LDA": 2.723, "PBE0": 2.9, "ωB97M-V": 2.98, "Hartree–Fock": 3.183, "MP2": 3.006, "CCSD(T)": 2.99, "ZBL": 2.614, "Kr–C": 2.367, "Molière": 2.387}, "formulas'_errors_in_%_of_r²SCAN's_distance": {"ZBL": -6.0, "Kr–C": -14.8, "Molière": -14.1}, "of_the_methods_but_Hartree–Fock": {"spread_in_%_of_r²SCAN's_distance": 10.2, "against_ZBL": "all stop the atoms farther apart"}}, {"energy_eV": 3, "distance_Å": {"r²SCAN": 2.262, "LDA": 2.202, "PBE0": 2.302, "ωB97M-V": 2.338, "Hartree–Fock": 2.477, "MP2": 2.409, "CCSD(T)": 2.396, "ZBL": 2.169, "Kr–C": 2.035, "Molière": 2.076}, "formulas'_errors_in_%_of_r²SCAN's_distance": {"ZBL": -4.1, "Kr–C": -10.0, "Molière": -8.2}, "of_the_methods_but_Hartree–Fock": {"spread_in_%_of_r²SCAN's_distance": 9.2, "against_ZBL": "all stop the atoms farther apart"}}, {"energy_eV": 10, "distance_Å": {"r²SCAN": 1.808, "LDA": 1.771, "PBE0": 1.817, "ωB97M-V": 1.831, "Hartree–Fock": 1.9, "MP2": 1.851, "CCSD(T)": 1.854, "ZBL": 1.732, "Kr–C": 1.682, "Molière": 1.742}, "formulas'_errors_in_%_of_r²SCAN's_distance": {"ZBL": -4.2, "Kr–C": -7.0, "Molière": -3.7}, "of_the_methods_but_Hartree–Fock": {"spread_in_%_of_r²SCAN's_distance": 4.6, "against_ZBL": "all stop the atoms farther apart"}}, {"energy_eV": 30, "distance_Å": {"r²SCAN": 1.451, "LDA": 1.433, "PBE0": 1.454, "ωB97M-V": 1.461, "Hartree–Fock": 1.498, "MP2": 1.465, "CCSD(T)": 1.47, "ZBL": 1.384, "Kr–C": 1.372, "Molière": 1.446}, "formulas'_errors_in_%_of_r²SCAN's_distance": {"ZBL": -4.6, "Kr–C": -5.5, "Molière": -0.4}, "of_the_methods_but_Hartree–Fock": {"spread_in_%_of_r²SCAN's_distance": 2.5, "against_ZBL": "all stop the atoms farther apart"}}, {"energy_eV": 100, "distance_Å": {"r²SCAN": 1.094, "LDA": 1.086, "PBE0": 1.096, "ωB97M-V": 1.099, "Hartree–Fock": 1.112, "MP2": 1.1, "CCSD(T)": 1.102, "ZBL": 1.053, "Kr–C": 1.054, "Molière": 1.134}, "formulas'_errors_in_%_of_r²SCAN's_distance": {"ZBL": -3.8, "Kr–C": -3.7, "Molière": 3.6}, "of_the_methods_but_Hartree–Fock": {"spread_in_%_of_r²SCAN's_distance": 1.4, "against_ZBL": "all stop the atoms farther apart"}}, {"energy_eV": 300, "distance_Å": {"r²SCAN": 0.814, "LDA": 0.811, "PBE0": 0.815, "ωB97M-V": 0.816, "Hartree–Fock": 0.822, "MP2": 0.816, "CCSD(T)": 0.817, "ZBL": 0.791, "Kr–C": 0.795, "Molière": 0.865}, "formulas'_errors_in_%_of_r²SCAN's_distance": {"ZBL": -2.9, "Kr–C": -2.4, "Molière": 6.2}, "of_the_methods_but_Hartree–Fock": {"spread_in_%_of_r²SCAN's_distance": 0.8, "against_ZBL": "all stop the atoms farther apart"}}, {"energy_eV": 1000, "distance_Å": {"r²SCAN": 0.55, "LDA": 0.549, "PBE0": 0.55, "ωB97M-V": 0.551, "Hartree–Fock": 0.552, "MP2": 0.551, "CCSD(T)": 0.551, "ZBL": 0.55, "Kr–C": 0.554, "Molière": 0.597}, "formulas'_errors_in_%_of_r²SCAN's_distance": {"ZBL": -0.1, "Kr–C": 0.6, "Molière": 8.4}, "of_the_methods_but_Hartree–Fock": {"spread_in_%_of_r²SCAN's_distance": 0.3, "against_ZBL": "they disagree on the sign"}}, {"energy_eV": 3000, "distance_Å": {"r²SCAN": 0.3789, "LDA": 0.3783, "PBE0": 0.3788, "ωB97M-V": 0.379, "Hartree–Fock": 0.3794, "ZBL": 0.3736, "Kr–C": 0.3762, "Molière": 0.3899}, "formulas'_errors_in_%_of_r²SCAN's_distance": {"ZBL": -1.4, "Kr–C": -0.7, "Molière": 2.9}, "of_the_methods_but_Hartree–Fock": {"spread_in_%_of_r²SCAN's_distance": 0.2, "against_ZBL": "all stop the atoms farther apart"}}]}, "momentum_transfer_cross_section": {"about": "The classical scattering integral of 1 − cos θ over the impact area, at that energy in the centre-of-mass frame, by our own quadrature. A calculated curve counts only where it's positive, so the pair's attraction is left out. The nuclear stopping is the energy that the moving atom loses to one at rest, integrated over the impact area, and so is that area times half its loss in a head-on collision. It's for the elements' mean masses, and leaves out electronic stopping.", "values": [{"energy_eV": 100, "area_Å²": {"r²SCAN": 4.5, "LDA": 4.42, "PBE0": 4.51, "ωB97M-V": 4.54, "Hartree–Fock": 4.7, "MP2": 4.54, "CCSD(T)": 4.57, "ZBL": 4.12, "Kr–C": 4.12, "Molière": 4.7}, "formulas'_errors_in_%_of_r²SCAN's_area": {"ZBL": -8.4, "Kr–C": -8.4, "Molière": 4.4}, "nuclear_stopping": {"Ca on Rb": {"energy_in_the_laboratory_eV": 147, "eV_Å²": {"r²SCAN": 287.0, "ZBL": 263.0}}, "Rb on Ca": {"energy_in_the_laboratory_eV": 313, "eV_Å²": {"r²SCAN": 613.0, "ZBL": 561.0}}}}, {"energy_eV": 300, "area_Å²": {"r²SCAN": 2.57, "LDA": 2.54, "PBE0": 2.57, "ωB97M-V": 2.58, "Hartree–Fock": 2.62, "MP2": 2.58, "CCSD(T)": 2.59, "ZBL": 2.4, "Kr–C": 2.42, "Molière": 2.85}, "formulas'_errors_in_%_of_r²SCAN's_area": {"ZBL": -6.6, "Kr–C": -5.7, "Molière": 11.0}, "nuclear_stopping": {"Ca on Rb": {"energy_in_the_laboratory_eV": 441, "eV_Å²": {"r²SCAN": 492.0, "ZBL": 460.0}}, "Rb on Ca": {"energy_in_the_laboratory_eV": 940, "eV_Å²": {"r²SCAN": 1050.0, "ZBL": 980.0}}}}, {"energy_eV": 1000, "area_Å²": {"r²SCAN": 1.24, "LDA": 1.23, "PBE0": 1.24, "ωB97M-V": 1.24, "Hartree–Fock": 1.25, "MP2": 1.24, "CCSD(T)": 1.24, "ZBL": 1.21, "Kr–C": 1.23, "Molière": 1.45}, "formulas'_errors_in_%_of_r²SCAN's_area": {"ZBL": -2.2, "Kr–C": -0.9, "Molière": 17.0}, "nuclear_stopping": {"Ca on Rb": {"energy_in_the_laboratory_eV": 1469, "eV_Å²": {"r²SCAN": 791.0, "ZBL": 773.0}}, "Rb on Ca": {"energy_in_the_laboratory_eV": 3133, "eV_Å²": {"r²SCAN": 1690.0, "ZBL": 1650.0}}}}, {"energy_eV": 3000, "area_Å²": {"r²SCAN": 0.596, "LDA": 0.594, "PBE0": 0.595, "ωB97M-V": 0.596, "Hartree–Fock": 0.597, "ZBL": 0.588, "Kr–C": 0.597, "Molière": 0.67}, "formulas'_errors_in_%_of_r²SCAN's_area": {"ZBL": -1.3, "Kr–C": 0.2, "Molière": 12.5}, "nuclear_stopping": {"Ca on Rb": {"energy_in_the_laboratory_eV": 4407, "eV_Å²": {"r²SCAN": 1140.0, "ZBL": 1130.0}}, "Rb on Ca": {"energy_in_the_laboratory_eV": 9398, "eV_Å²": {"r²SCAN": 2430.0, "ZBL": 2400.0}}}}]}, "electronic_states": {"about": "In r²SCAN. The screening is the energy as a share of the bare nuclei's repulsion. The spin is the excess of electrons with one spin over those with the other, or 2S. Where S² is well over S(S + 1), the determinant mixes several spin states, and its spin needn't be the true ground state's. Other methods' spins are given where their lowest configuration's differs. A dipole is positive if the second atom's end is. The next configuration's energy is over the lowest's, and is given only where one that was run lies within 1 eV. It has to differ in its numbers of σ, π, δ or φ electrons, or of doubly filled orbitals.", "values": [{"distance_Å": 0.25, "screening": 0.189, "electrons": "24 σ, 25 π, 8 δ", "spin": 1, "S²": 0.77, "highest_filled_level_eV": -2.73, "dipole_D": 3.89, "next_configuration_eV": 0.85, "starts_tried": 11}, {"distance_Å": 0.3, "screening": 0.148, "electrons": "24 σ, 25 π, 8 δ", "spin": 1, "S²": 0.79, "highest_filled_level_eV": -2.63, "dipole_D": 2.83, "next_configuration_eV": 0.57, "starts_tried": 12}, {"distance_Å": 0.35, "screening": 0.12, "electrons": "24 σ, 25 π, 8 δ", "spin": 1, "S²": 0.81, "highest_filled_level_eV": -2.57, "dipole_D": 1.97, "next_configuration_eV": 0.18, "starts_tried": 14}, {"distance_Å": 0.4, "screening": 0.0974, "electrons": "25 σ, 24 π, 8 δ", "spin": 1, "S²": 0.75, "highest_filled_level_eV": -2.95, "dipole_D": 0.63, "starts_tried": 6}, {"distance_Å": 0.45, "screening": 0.0774, "electrons": "25 σ, 24 π, 8 δ", "spin": 1, "S²": 0.75, "highest_filled_level_eV": -2.8, "dipole_D": 0.53, "starts_tried": 6}, {"distance_Å": 0.5, "screening": 0.0626, "electrons": "25 σ, 24 π, 8 δ", "spin": 1, "S²": 0.75, "highest_filled_level_eV": -2.74, "dipole_D": 0.75, "starts_tried": 6}, {"distance_Å": 0.6, "screening": 0.0434, "electrons": "25 σ, 24 π, 8 δ", "spin": 1, "S²": 0.75, "highest_filled_level_eV": -2.67, "dipole_D": 1.19, "starts_tried": 6}, {"distance_Å": 0.7, "screening": 0.0319, "electrons": "25 σ, 24 π, 8 δ", "spin": 1, "S²": 0.75, "highest_filled_level_eV": -2.66, "dipole_D": 1.47, "next_configuration_eV": 0.36, "starts_tried": 6}, {"distance_Å": 0.8, "screening": 0.0239, "electrons": "24 σ, 25 π, 8 δ", "spin": 1, "S²": 0.76, "highest_filled_level_eV": -2.47, "dipole_D": 0.61, "next_configuration_eV": 0.25, "starts_tried": 19}, {"distance_Å": 0.9, "screening": 0.0179, "electrons": "25 σ, 24 π, 8 δ", "spin": 1, "S²": 0.76, "highest_filled_level_eV": -3.01, "dipole_D": 0.85, "spin_in_other_methods": {"Hartree–Fock": 5}, "next_configuration_eV": 0.01, "starts_tried": 22}, {"distance_Å": 1.0, "screening": 0.0132, "electrons": "25 σ, 26 π, 6 δ", "spin": 5, "S²": 8.75, "highest_filled_level_eV": -3.8, "dipole_D": 0.89, "spin_in_other_methods": {"LDA": 1}, "next_configuration_eV": 0.47, "starts_tried": 21}, {"distance_Å": 1.1, "screening": 0.0101, "electrons": "27 σ, 24 π, 6 δ", "spin": 3, "S²": 3.79, "highest_filled_level_eV": -3.28, "dipole_D": 0.49, "spin_in_other_methods": {"Hartree–Fock": 5}, "next_configuration_eV": 0.0, "starts_tried": 24}, {"distance_Å": 1.2, "screening": 0.00782, "electrons": "28 σ, 24 π, 5 δ", "spin": 1, "S²": 0.75, "highest_filled_level_eV": -3.22, "dipole_D": -0.41, "spin_in_other_methods": {"Hartree–Fock": 3}, "next_configuration_eV": 0.19, "starts_tried": 22}, {"distance_Å": 1.3, "screening": 0.006, "electrons": "28 σ, 24 π, 5 δ", "spin": 1, "S²": 0.75, "highest_filled_level_eV": -2.41, "dipole_D": -0.33, "next_configuration_eV": 0.4, "starts_tried": 18}, {"distance_Å": 1.4, "screening": 0.00465, "electrons": "28 σ, 24 π, 5 δ", "spin": 1, "S²": 0.75, "highest_filled_level_eV": -1.97, "dipole_D": -0.09, "next_configuration_eV": 0.17, "starts_tried": 18}, {"distance_Å": 1.5, "screening": 0.00362, "electrons": "28 σ, 24 π, 5 δ", "spin": 1, "S²": 0.76, "highest_filled_level_eV": -1.76, "dipole_D": 0.19, "next_configuration_eV": 0.04, "starts_tried": 18}, {"distance_Å": 1.6, "screening": 0.00282, "electrons": "28 σ, 25 π, 4 δ", "spin": 1, "S²": 0.8, "highest_filled_level_eV": -2.17, "dipole_D": 0.99, "next_configuration_eV": 0.04, "starts_tried": 18}, {"distance_Å": 1.8, "screening": 0.00173, "electrons": "28 σ, 25 π, 4 δ", "spin": 1, "S²": 0.79, "highest_filled_level_eV": -1.99, "dipole_D": 1.65, "next_configuration_eV": 0.12, "starts_tried": 24}, {"distance_Å": 2.0, "screening": 0.0011, "electrons": "28 σ, 25 π, 4 δ", "spin": 1, "S²": 0.8, "highest_filled_level_eV": -1.72, "dipole_D": 2.13, "next_configuration_eV": 0.21, "starts_tried": 18}, {"distance_Å": 2.2, "screening": 0.000719, "electrons": "28 σ, 25 π, 4 δ", "spin": 1, "S²": 0.86, "highest_filled_level_eV": -2.09, "dipole_D": 3.35, "next_configuration_eV": 0.41, "starts_tried": 18}, {"distance_Å": 2.4, "screening": 0.000494, "electrons": "28 σ, 25 π, 4 δ", "spin": 1, "S²": 0.89, "highest_filled_level_eV": -2.26, "dipole_D": 4.15, "next_configuration_eV": 0.48, "starts_tried": 14}, {"distance_Å": 2.6, "screening": 0.000352, "electrons": "28 σ, 25 π, 4 δ", "spin": 1, "S²": 0.91, "highest_filled_level_eV": -2.27, "dipole_D": 4.65, "next_configuration_eV": 0.47, "starts_tried": 14}, {"distance_Å": 2.8, "screening": 0.000252, "electrons": "28 σ, 25 π, 4 δ", "spin": 1, "S²": 0.92, "highest_filled_level_eV": -2.2, "dipole_D": 4.98, "next_configuration_eV": 0.39, "starts_tried": 18}, {"distance_Å": 3.0, "screening": 0.000177, "electrons": "28 σ, 25 π, 4 δ", "spin": 1, "S²": 0.93, "highest_filled_level_eV": -2.1, "dipole_D": 5.24, "next_configuration_eV": 0.27, "starts_tried": 19}, {"distance_Å": 3.25, "screening": 0.000114, "electrons": "28 σ, 25 π, 4 δ", "spin": 1, "S²": 0.94, "highest_filled_level_eV": -1.98, "dipole_D": 5.54, "next_configuration_eV": 0.05, "starts_tried": 18}, {"distance_Å": 3.5, "screening": 2.96e-05, "electrons": "29 σ, 24 π, 4 δ", "spin": 1, "S²": 0.79, "highest_filled_level_eV": -2.45, "dipole_D": 2.59, "next_configuration_eV": 0.16, "starts_tried": 18}, {"distance_Å": 3.75, "screening": -3.8e-05, "electrons": "29 σ, 24 π, 4 δ", "spin": 1, "S²": 0.79, "highest_filled_level_eV": -2.47, "dipole_D": 2.92, "next_configuration_eV": 0.32, "starts_tried": 18}]}, "convergence_with_the_basis": [{"distance_Å": 0.4, "r²SCAN_eV": {"double_zeta": 2614.8, "triple_zeta": 2595.9, "quadruple_zeta": 2594.4}, "triple_over_quadruple_in_%": 0.1}, {"distance_Å": 0.8, "r²SCAN_eV": {"double_zeta": 323.1, "triple_zeta": 318.5, "quadruple_zeta": 317.7}, "triple_over_quadruple_in_%": 0.2}, {"distance_Å": 1.5, "r²SCAN_eV": {"double_zeta": 26.15, "triple_zeta": 25.69, "quadruple_zeta": 25.57}, "triple_over_quadruple_in_%": 0.5}, {"distance_Å": 2.2, "r²SCAN_eV": {"double_zeta": 3.598, "triple_zeta": 3.481, "quadruple_zeta": 3.452}, "triple_over_quadruple_in_%": 0.8}], "against_VASP": {"about": "How close VASP's PAW files can come. These are other runs than those above: r²SCAN without spin and with Fermi smearing of 0.3 eV, for the pair and its atoms, so that both codes treat spin and occupations alike. The values are free energies. VASP had its PBE-made files, a cubic box of 11 Å and the stated cutoff. Its error is against PySCF with all electrons, and includes those of its frozen cores, its overlapping spheres, its cutoff and its box, and that of PySCF's basis. The box's reached 3.5% in tests with Cs, at 3 eV. VASP's error is given as a percentage only where the all-electron repulsion is over 3 eV. A null is a run that didn't converge or finish, as VASP's may not where its spheres overlap far.", "values": [{"distance_Å": 0.9, "all_electrons_eV": 211.2, "VASP_eV": {"Ca_pv and Rb_pv at 400 eV": 176.5, "Ca_sv and Rb_sv at 400 eV": 142.7, "Ca_sv_GW and Rb_sv_GW at 900 eV": 208.4}, "error_in_%": {"Ca_pv and Rb_pv at 400 eV": -16.4, "Ca_sv and Rb_sv at 400 eV": -32.4, "Ca_sv_GW and Rb_sv_GW at 900 eV": -1.3}}, {"distance_Å": 1.0, "all_electrons_eV": 141.8, "VASP_eV": {"Ca_pv and Rb_pv at 400 eV": 124.0, "Ca_sv and Rb_sv at 400 eV": 86.22, "Ca_sv_GW and Rb_sv_GW at 900 eV": 146.9}, "error_in_%": {"Ca_pv and Rb_pv at 400 eV": -12.6, "Ca_sv and Rb_sv at 400 eV": -39.2, "Ca_sv_GW and Rb_sv_GW at 900 eV": 3.6}}, {"distance_Å": 1.1, "all_electrons_eV": 98.19, "VASP_eV": {"Ca_pv and Rb_pv at 400 eV": 88.13, "Ca_sv and Rb_sv at 400 eV": 69.19, "Ca_sv_GW and Rb_sv_GW at 900 eV": 104.2}, "error_in_%": {"Ca_pv and Rb_pv at 400 eV": -10.2, "Ca_sv and Rb_sv at 400 eV": -29.5, "Ca_sv_GW and Rb_sv_GW at 900 eV": 6.1}}, {"distance_Å": 1.2, "all_electrons_eV": 69.37, "VASP_eV": {"Ca_pv and Rb_pv at 400 eV": 63.68, "Ca_sv and Rb_sv at 400 eV": 69.24, "Ca_sv_GW and Rb_sv_GW at 900 eV": 73.74}, "error_in_%": {"Ca_pv and Rb_pv at 400 eV": -8.2, "Ca_sv and Rb_sv at 400 eV": -0.2, "Ca_sv_GW and Rb_sv_GW at 900 eV": 6.3}}, {"distance_Å": 1.3, "all_electrons_eV": 49.11, "VASP_eV": {"Ca_pv and Rb_pv at 400 eV": 46.69, "Ca_sv and Rb_sv at 400 eV": 57.09, "Ca_sv_GW and Rb_sv_GW at 900 eV": 51.75}, "error_in_%": {"Ca_pv and Rb_pv at 400 eV": -4.9, "Ca_sv and Rb_sv at 400 eV": 16.2, "Ca_sv_GW and Rb_sv_GW at 900 eV": 5.4}}, {"distance_Å": 1.4, "all_electrons_eV": 35.18, "VASP_eV": {"Ca_pv and Rb_pv at 400 eV": 34.48, "Ca_sv and Rb_sv at 400 eV": 41.51, "Ca_sv_GW and Rb_sv_GW at 900 eV": 36.39}, "error_in_%": {"Ca_pv and Rb_pv at 400 eV": -2.0, "Ca_sv and Rb_sv at 400 eV": 18.0, "Ca_sv_GW and Rb_sv_GW at 900 eV": 3.4}}, {"distance_Å": 1.5, "all_electrons_eV": 25.4, "VASP_eV": {"Ca_pv and Rb_pv at 400 eV": 25.5, "Ca_sv and Rb_sv at 400 eV": 29.29, "Ca_sv_GW and Rb_sv_GW at 900 eV": 25.76}, "error_in_%": {"Ca_pv and Rb_pv at 400 eV": 0.4, "Ca_sv and Rb_sv at 400 eV": 15.3, "Ca_sv_GW and Rb_sv_GW at 900 eV": 1.4}}, {"distance_Å": 1.6, "all_electrons_eV": 18.45, "VASP_eV": {"Ca_pv and Rb_pv at 400 eV": 18.83, "Ca_sv and Rb_sv at 400 eV": 20.58, "Ca_sv_GW and Rb_sv_GW at 900 eV": 18.48}, "error_in_%": {"Ca_pv and Rb_pv at 400 eV": 2.1, "Ca_sv and Rb_sv at 400 eV": 11.5, "Ca_sv_GW and Rb_sv_GW at 900 eV": 0.1}}, {"distance_Å": 1.8, "all_electrons_eV": 9.928, "VASP_eV": {"Ca_pv and Rb_pv at 400 eV": 10.32, "Ca_sv and Rb_sv at 400 eV": 10.55, "Ca_sv_GW and Rb_sv_GW at 900 eV": 9.906}, "error_in_%": {"Ca_pv and Rb_pv at 400 eV": 4.0, "Ca_sv and Rb_sv at 400 eV": 6.2, "Ca_sv_GW and Rb_sv_GW at 900 eV": -0.2}}, {"distance_Å": 2.0, "all_electrons_eV": 5.554, "VASP_eV": {"Ca_pv and Rb_pv at 400 eV": 5.867, "Ca_sv and Rb_sv at 400 eV": 5.817, "Ca_sv_GW and Rb_sv_GW at 900 eV": 5.579}, "error_in_%": {"Ca_pv and Rb_pv at 400 eV": 5.6, "Ca_sv and Rb_sv at 400 eV": 4.7, "Ca_sv_GW and Rb_sv_GW at 900 eV": 0.5}}, {"distance_Å": 2.2, "all_electrons_eV": 3.279, "VASP_eV": {"Ca_pv and Rb_pv at 400 eV": 3.539, "Ca_sv and Rb_sv at 400 eV": 3.424, "Ca_sv_GW and Rb_sv_GW at 900 eV": 3.317}, "error_in_%": {"Ca_pv and Rb_pv at 400 eV": 7.9, "Ca_sv and Rb_sv at 400 eV": 4.4, "Ca_sv_GW and Rb_sv_GW at 900 eV": 1.2}}]}, "run_times": ["a free atom's levels in PySCF, in r²SCAN and then Hartree–Fock, to choose its frozen core, 2 runs (1 atoms): 3 to 5 s each on 16 vCPUs (AMD EPYC).", "all-electron runs of a free atom in PySCF: a search of its configurations in r²SCAN, and then LDA, PBE0, ωB97M-V, Hartree–Fock, MP2 and CCSD(T), 2 runs (1 atoms): 25 to 39 s each on 16 vCPUs (AMD EPYC).", "all-electron runs of the pair at each distance in PySCF: a search of its configurations in r²SCAN, and then LDA, PBE0, ωB97M-V, Hartree–Fock, MP2 and CCSD(T) (2 atoms): 4,401 s on 32 vCPUs (Intel Xeon).", "a search of the pair's configurations, in all-electron Hartree–Fock in PySCF (2 atoms): 1,158 s on 16 vCPUs (AMD EPYC).", "all-electron r²SCAN single points without spin in PySCF, of the pair and its atoms (2 atoms): 83 s on 16 vCPUs (AMD EPYC)."]}